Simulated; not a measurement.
{"compound": "Zn(tmeda)(C3H9SeSi)2", "formula": "C12H34N2Se2Si2Zn", "g_per_mol": 485.9, "ligands_with_charges_guessed_from_their_bond_lengths": {"tmeda": "CN(C)CCN(C)C, bound by 2 N", "C3H9SeSi": "C[Si](C)(C)[Se-], bound by 1 Se"}, "crystal": "The start is a measured structure (at 200 K, Marty W. DeGroot et al., 2003, doi:10.1021/ja028800s; COD 4113402). Some of its sites were disordered, and only one of each was kept. As it's used here, it's in P2_1/c and is made of molecules, with 4 C12H34N2Se2Si2Zn in a primitive cell.", "method": "Plane-wave PAW DFT in VASP 6.6.1, at 520 eV, without spin–orbit coupling. rev-vdW-DF2 relaxed the crystal, with its cell and in its starting symmetry unless a mode at Γ proved clearly unstable, and the free molecule. r²SCAN-D4, r²SCAN+rVV10 and, in all but the dearest crystals, PBE0-D4 are single points on those structures. The compound is taken to stay this crystal and to evaporate whole: melting, other crystal forms, the loss of a ligand and decomposition weren't calculated, so a value doesn't show that it can be sublimed. Each molecule is in a cube that keeps it over 9 Å from its images, with a dipole correction. The crystal's k-mesh is 2×1×1 for its energies, in a primitive cell of 8.3×14.2×18.5 Å, and repeats over at least 10.5 Å for its relaxation. PBE0's exact exchange is cut off at 7 Å in both phases. No larger or smaller molecule was tried in the vapour. Its vibrations weren't calculated, so it has no vapour pressure, and the crystal's stability is untested.", "known_errors": ["In a check against measurements, rev-vdW-DF2 met our marks for enthalpies and temperatures, but missed our mark for changes between like compounds. They're mostly halides, carbonyls, cyclopentadienyls and β-diketonates, with no amide or alkoxide. Some vibrations, single points and gases' shapes were redone after its first scores.", "On 69 measured crystals the enthalpy's mean error was 13% in rev-vdW-DF2, 13% in r²SCAN-D4, 19% in r²SCAN+rVV10 and 11% in PBE0-D4, with biases of +8%, +3%, +17% and +3%. Part of that is the measurements', as two of one compound differ by 13% on average, in the 39 that have several. In rev-vdW-DF2 the change between 92 like pairs was off by 14 kJ/mol (81% of its mean size), with the right sign in 40 of the 53 changes of 10 kJ/mol or more.", "On 29, the kelvins at which a measured pressure is reached were off by 8%, 12%, 8% and 12%, in that order of methods, and the pressures by a mean 1.0, 1.6, 1.0 and 1.7 powers of ten. For the 16 metal-organics, hypothetical packings included, log10 of the calculated pressure over the measured one averaged +1.2, +1.9, +0.1 and +2.4, and 9 M(acac)3's entropies of sublimation were 12 to 20% too high, which r²SCAN+rVV10's high enthalpies offset.", "Hypothetical packings were off by 24% in 25 enthalpies and 15% in 6 temperatures, in rev-vdW-DF2. The worst temperature, ZrBr4's, was off by -44%.", "A second DFT program, our DFT code, repeated 44 early crystals' static energies on the same structures. It differed by a mean 1.5% in r²SCAN+rVV10, but was always lower in rev-vdW-DF2: by 4 to 7% for compounds with carbon, and by up to 18% for halides.", "In small crystals, 680 eV (six tested) or finer grids (five) moved the static energies by 0.6% at most. Another 3 Å on the least vacuum and the mesh's least repeat (eleven) moved them by up to 0.3%, or 2% in SbI3. A larger cell for the vibrations moved six crystals' entropies by up to 1.6%, and their lowest optical modes by up to 7%, but in 39 whose first cell had forces of over 0.04 eV/Å it moved the entropy by up to 6%, and in 17 of those a low mode by 10 to 58%. ", "For a random 30 early molecules of over 35 atoms, a longer search of the gas's shapes, from another seed, gained at most 0.6 kJ/mol (0.3% of the static energy). "], "spin": {"net_unpaired_electrons": "0", "about": "No other spin of the crystal's own molecule was calculated."}, "sublimation": [{"change": "Zn(tmeda)(C3H9SeSi)2, crystal → Zn(tmeda)(C3H9SeSi)2, gas", "static_energy_kJ_per_mol": {"rev-vdW-DF2": 139.5, "r²SCAN-D4": 127.5, "r²SCAN+rVV10": 141.1, "PBE0-D4": 129.1, "range": "13.6 kJ/mol, 10% of their mean size"}, "enthalpy_at_298_K_kJ_per_mol_guessed_as_2RT_less": {"rev-vdW-DF2": 134.6, "r²SCAN-D4": 122.5, "r²SCAN+rVV10": 136.1, "PBE0-D4": 124.2, "range": "13.6 kJ/mol, 11% of their mean size"}}], "parts_of_the_first_static_energy_kJ_per_mol": {"parting_the_rigid_molecules_in_rev-vdW-DF2": 147.5, "their_relaxing_in_the_gas_in_rev-vdW-DF2": -7.9, "the_D4_term_of_r²SCAN-D4": 74.0, "the_D4_term_of_PBE0-D4": 118.8}, "in_rev-vdW-DF2": {"mean_bonds_Å": {"measured": {"Zn–Se": 2.383, "Zn–N": 2.151}, "relaxed_crystal": {"Zn–Se": 2.403, "Zn–N": 2.177}, "gas": {"Zn–Se": 2.376, "Zn–N": 2.254}}, "crystal": {"density_g_per_cm3": 1.478, "short_contacts_between_molecules_Å": {"H···H": 2.28, "Se···H": 2.91, "C···H": 2.88}, "space_group": "P2_1/c", "hall_symbol": "-P 2ybc", "cell_Å_and_degrees": [8.274, 14.233, 20.223, 90.0, 113.486, 90.0], "fractional_sites": "Se 0.9311 0.8415 0.2801; Se 0.4843 0.8805 0.0735; Zn 0.7710 0.9132 0.1644; Si 0.7490 0.8668 0.3390; Si 0.4879 0.7196 0.0802; N 0.9640 0.9161 0.1163; N 0.8113 0.0646 0.1747; C 0.0924 0.8383 0.1415; C 0.8796 0.9130 0.0368; C 0.6443 0.1177 0.1446; C 0.9068 0.0909 0.2514; C 0.0540 0.0073 0.1424; C 0.9213 0.0855 0.1334; C 0.8422 0.9575 0.4122; C 0.5203 0.9037 0.2769; C 0.7363 0.7524 0.3838; C 0.2854 0.6788 0.0016; C 0.4835 0.6748 0.1673; C 0.6895 0.6652 0.0740; H 0.0243 0.7715 0.1204; H 0.1491 0.8359 0.2007; H 0.1991 0.8481 0.1222; H 0.9816 0.9150 0.0142; H 0.7873 0.9718 0.0151; H 0.8036 0.8477 0.0201; H 0.6699 0.1943 0.1502; H 0.5624 0.0986 0.1741; H 0.5728 0.1004 0.0872; H 0.9399 0.1666 0.2557; H 0.0276 0.0490 0.2763; H 0.8227 0.0755 0.2806; H 0.1394 0.0253 0.1137; H 0.1410 0.9982 0.1999; H 0.9903 0.1532 0.1515; H 0.8316 0.0934 0.0762; H 0.7587 0.9620 0.4433; H 0.8486 0.0280 0.3910; H 0.9760 0.9382 0.4498; H 0.4346 0.9070 0.3071; H 0.4626 0.8541 0.2319; H 0.5196 0.9736 0.2532; H 0.6462 0.7585 0.4118; H 0.8677 0.7329 0.4240; H 0.6888 0.6949 0.3443; H 0.2807 0.6014 0.9988; H 0.2821 0.7051 0.9498; H 0.1644 0.7032 0.0068; H 0.4853 0.5973 0.1672; H 0.3657 0.6978 0.1756; H 0.6017 0.6996 0.2131; H 0.6779 0.5878 0.0730; H 0.8083 0.6841 0.1218; H 0.7087 0.6871 0.0254"}, "gas": {"Zn(tmeda)(C3H9SeSi)2": {"search": "The learned potential OrbMol-v2 relaxed 32 shaken starts, with any groups turned, and no other isomer tried. DFT relaxed the shape that it has in the crystal's start, and the potential's lowest. They ended within 0.3 kJ/mol.", "ligand_atoms_at_bonding_distance": "Zn has 2 N and 2 Se", "dipole_D": 6.22, "structure_Å": "Se -0.090 -1.415 1.592; Se 0.326 1.067 -2.029; Zn 0.056 0.560 0.273; Si -1.995 -2.404 0.782; Si 1.713 -0.682 -2.547; N 1.510 1.792 1.486; N -1.414 2.108 0.987; C 2.384 0.955 2.329; C 2.340 2.641 0.612; C -2.230 2.640 -0.120; C -2.295 1.545 2.026; C 0.615 2.605 2.336; C -0.553 3.175 1.543; C -3.285 -2.460 2.158; C -2.731 -1.508 -0.703; C -1.589 -4.180 0.301; C 0.797 -2.323 -2.489; C 3.177 -0.802 -1.362; C 2.347 -0.361 -4.291; H 3.024 0.336 1.686; H 1.770 0.292 2.953; H 3.027 1.584 2.976; H 2.970 3.322 1.218; H 1.714 3.223 -0.075; H 2.981 1.999 -0.004; H -2.901 3.447 0.235; H -2.837 1.831 -0.547; H -1.574 3.028 -0.910; H -2.938 2.335 2.461; H -1.703 1.063 2.815; H -2.929 0.770 1.577; H 1.179 3.434 2.813; H 0.243 1.955 3.143; H -1.146 3.853 2.190; H -0.179 3.776 0.700; H -4.194 -2.985 1.817; H -3.578 -1.450 2.485; H -2.893 -2.993 3.039; H -3.538 -2.120 -1.142; H -1.982 -1.309 -1.484; H -3.174 -0.540 -0.414; H -2.507 -4.720 0.014; H -1.127 -4.715 1.145; H -0.889 -4.219 -0.547; H 1.456 -3.147 -2.814; H -0.091 -2.314 -3.140; H 0.473 -2.532 -1.457; H 3.853 -1.618 -1.672; H 2.827 -1.028 -0.342; H 3.762 0.131 -1.341; H 3.013 -1.177 -4.618; H 2.910 0.584 -4.340; H 1.512 -0.294 -5.006"}}}, "run_times": ["r²SCAN single point on a molecule, to choose its spin, in VASP (53 atoms): 84 s on 16 vCPUs (AMD EPYC).", "rev-vdW-DF2 relaxation of a crystal and its cell in VASP (212 atoms): 1,414 s on 32 vCPUs (AMD EPYC).", "single points on a crystal, up to r²SCAN+rVV10, in VASP (212 atoms): 588 s on 32 vCPUs (AMD EPYC).", "single points on a crystal, up to PBE0, in VASP (212 atoms): 2,463 s on 32 vCPUs (AMD EPYC).", "rev-vdW-DF2 single point on a molecule in its crystal's shape, in VASP (53 atoms): 181 s on 16 vCPUs (AMD EPYC).", "a search of a molecule's shapes, with the learned potential OrbMol-v2 (53 atoms): 113 s on 8 vCPUs (Intel Xeon).", "rev-vdW-DF2 relaxation of a molecule in VASP, 2 runs (53 atoms): 614 to 891 s each on 16 vCPUs (AMD EPYC).", "single points on a molecule, up to r²SCAN+rVV10, in VASP (53 atoms): 743 s on 16 vCPUs (AMD EPYC).", "single points on a molecule, up to PBE0, in VASP (53 atoms): 434 s on 16 vCPUs (AMD EPYC)."]}